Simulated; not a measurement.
{"material": "amorphous Zr₄₀Bi₃₄Te₂₆ oxide", "nominal_atomic_percent": {"Bi": 12.01, "O": 64.66, "Te": 9.19, "Zr": 14.13}, "how_its_cells_were_made": "The learned potential PET-MAD-S 1.6 cooled 6 melts of about 100 atoms (starting temperature 4000 to 4300 K) at 88 to 94 K/ps, with its pressure corrected to DFT's, to 45% of their starting temperature, and then to 300 K in a few ps. VASP, in r²SCAN+rVV10 without spin, then relaxed each glass's atoms and volume at 0 K. Springs kept the hot anions from pairing. So fast a quench leaves more disorder than a real glass has, and the composition may really crystallise or unmix.", "cell": "Number 6 of 6. One cell's values scatter about the glass's.", "atoms_in_the_cell": {"Bi": 12, "O": 66, "Te": 10, "Zr": 14}, "structure": {"method": "A learned potential's quench, last relaxed in r²SCAN+rVV10 by our DFT code.", "cubic_cell_side_angstrom": 11.725, "positions_angstrom": {"Bi": [[9.92, 5.95, 10.89], [1.32, 4.25, 1.27], [10.1, 3.65, 7.83], [10.35, 3.05, 3.6], [1.17, 3.83, 5.7], [7.16, 4.21, 4.5], [2.39, 11.67, 6.63], [0.89, 5.94, 8.72], [4.17, 5.05, 7.17], [6.11, 10.41, 6.57], [8.48, 8.54, 3.82], [8.02, 0.1, 9.08]], "O": [[10.97, 2.17, 5.89], [8.69, 4.6, 9.24], [5.24, 6.51, 2.26], [9.18, 4.52, 5.99], [6.23, 1.48, 1.89], [8.12, 10.24, 7.59], [5.05, 8.86, 0.71], [10.06, 2.78, 1.43], [5.33, 5.88, 5.33], [8.46, 0.7, 1.51], [10.0, 7.01, 3.55], [7.83, 4.85, 2.59], [4.32, 0.71, 6.36], [5.46, 6.19, 11.2], [1.06, 10.1, 11.03], [4.38, 3.48, 9.13], [0.96, 3.1, 3.08], [3.26, 1.3, 8.65], [10.29, 8.09, 6.43], [2.17, 1.79, 5.34], [2.57, 5.42, 10.69], [7.76, 2.26, 11.04], [3.44, 4.31, 1.78], [11.26, 5.48, 1.75], [5.18, 3.65, 3.53], [8.23, 4.64, 0.09], [0.15, 0.95, 8.11], [7.8, 7.06, 10.96], [7.02, 2.47, 8.59], [8.15, 6.87, 5.17], [9.14, 1.11, 7.51], [7.4, 7.81, 2.18], [5.09, 3.23, 6.44], [4.13, 7.55, 9.57], [10.67, 7.24, 9.21], [10.23, 7.8, 0.59], [6.33, 10.46, 2.49], [1.62, 11.12, 4.51], [3.42, 9.76, 5.89], [3.63, 9.93, 3.01], [3.12, 4.34, 4.98], [7.93, 7.55, 8.1], [3.37, 1.62, 2.9], [11.5, 4.54, 9.69], [6.0, 0.04, 8.34], [1.96, 4.08, 7.68], [1.94, 6.0, 2.5], [3.7, 2.13, 11.44], [6.48, 9.48, 10.12], [11.33, 5.37, 7.08], [0.94, 0.46, 1.4], [6.06, 3.93, 0.9], [1.59, 0.77, 10.48], [10.48, 0.68, 10.92], [0.29, 6.05, 4.55], [10.25, 10.36, 1.35], [5.62, 8.59, 7.48], [9.82, 9.8, 10.25], [6.01, 5.93, 8.02], [8.17, 2.44, 3.53], [10.99, 1.03, 3.31], [10.85, 10.42, 8.07], [6.34, 8.65, 4.71], [3.87, 10.58, 10.55], [3.73, 7.61, 4.02], [5.85, 1.02, 4.42]], "Te": [[2.3, 11.32, 0.06], [2.73, 2.68, 9.85], [3.66, 6.85, 11.24], [7.16, 3.78, 10.06], [10.7, 0.41, 6.68], [7.18, 0.34, 3.16], [9.16, 9.26, 0.26], [0.14, 6.92, 2.82], [2.51, 9.21, 4.33], [5.52, 10.38, 11.46]], "Zr": [[7.93, 2.89, 1.33], [3.87, 5.56, 3.46], [6.94, 6.03, 1.07], [6.34, 7.45, 9.47], [6.54, 7.15, 6.38], [4.24, 2.2, 4.73], [1.41, 1.07, 3.32], [5.14, 1.86, 7.95], [5.33, 8.59, 2.85], [10.17, 6.3, 5.59], [11.56, 11.29, 9.79], [10.46, 0.7, 1.23], [4.62, 2.73, 1.49], [9.63, 8.67, 8.2]]}}, "density": {"method": "The volume that VASP's r²SCAN+rVV10 gave after the learned potential's quench.", "known_error": "It was 4% from the measured density (root mean square) in 45 oxide glasses and dense films.", "g_per_cm3": 6.3}, "thermal_conductivity": {"method": "Calculated by the harmonic theory of Allen and Feldman, in r²SCAN+rVV10 without spin, by our plane-wave PAW DFT code. That relaxed the cell's atoms again at its volume, to 0.003 eV/Å, and found its force constants by perturbation theory, at 500 eV and Γ. They were interpolated to 4×4×4 wavevectors, with the long-ranged forces of the Born charges. A mode's diffusivity sums its couplings to the others by the heat flux, and we gave that sum's delta function a Gaussian's standard deviation of 0.94 meV, which is four spacings of the lower half of the modes. The modes have Bose–Einstein statistics, and the structure is frozen at every temperature. Anharmonicity, the long free paths of sound waves, any electrons' heat and a film's interfaces are left out.", "known_error": "It usually reads low, and it failed its check on films. For about 55 bulk oxide glasses at room temperature, it gave a median 0.8 of the measured value, and 0.65 to 1.1 for eight in ten. About a quarter of those were measured as diffusivities, which we multiplied by our own heat capacities. For 19 oxide and nitride films the median was 0.8 too, but that range was 0.5 to 1.6, and it predicted the changes between one laboratory's films no better than assuming none. In–Zn and In–Ga–Zn oxides read 0.45 to 0.75, and no oxide of Hf or Zr could be checked. Other temperatures are nearly unchecked, and the cold values can be much lower still, as Si₃N₄'s was at 100 K.", "at_300_k_w_per_m_k": 0.584, "along_x_y_and_z_at_300_k_w_per_m_k": [0.595, 0.567, 0.59], "by_temperature_w_per_m_k": {"100 K": 0.293, "150 K": 0.405, "200 K": 0.486, "250 K": 0.544, "300 K": 0.584, "400 K": 0.633, "500 K": 0.659, "600 K": 0.675}}, "dielectric_response": {"method": "Perturbation theory in r²SCAN+rVV10 by our DFT code, on a shifted 2×2×2 mesh, with the ions' part from the harmonic modes at Γ. One soft mode can dominate that part in a cell.", "known_error": "These weren't themselves checked against measurements. In 356 oxide cells both constants were a median 2% above those of a method in VASP, whose static constant erred by about 25% against measured oxides. That one was 1.6 to 1.8 times too high for five of nine films with much La or Zr, and only 0.4 to 0.6 of the four highest measured constants, those of Nb₂O₅, SrTa₂O₆, LaLuO₃ and a bismuth borate.", "electronic_dielectric_constant": 4.6, "static_dielectric_constant": 24.2, "mean_born_charges_e": {"Bi": 4.09, "O": -2.44, "Te": 3.98, "Zr": 5.13}}, "run_times": ["r²SCAN+rVV10 relaxation, perturbation theory with a field and Allen–Feldman sums in our DFT code (102 atoms): 818 s on 16 vCPUs (AMD EPYC)."]}